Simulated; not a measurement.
{"formula": "Sc2Se3", "space_group": "C2/m", "property": "point defect", "of": {"defect": "Mg on Sc's site", "site": ["Sc", "2d", 0, 0.5, 0.5]}, "method": {"name": "HSE06 supercell at one k-point, with the atoms held where r²SCAN left them after a search in PBEsol, and corrected for its size", "program": "VASP 6.6.1, with our DFT code for the band gap and the permittivities, and pydefect 0.10.1 for the correction"}, "notes": ["Only the nearest neighbours are listed, so longer bonds may be left out.", "A shallow level's depth isn't the hybrid's own, since the model takes its mass and permittivity from the study in r²SCAN."], "caution": "Some of these results are doubtful; see the notes after them.", "structure": {"cell": {"a": 6.67, "b": 11.542, "c": 6.666, "beta": 109.55}, "sites": [["Sc", "2a", 0, 0, 0], ["Sc", "2d", 0, 0.5, 0.5], ["Sc", "4g", 0, 0.3339, 0], ["Se", "4i", 0.2565, 0, 0.7514], ["Se", "8j", 0.2487, 0.3362, 0.7553]], "relaxed_in": "r²SCAN", "starting_structure": "a calculated one from the Alexandria database"}, "values": {"host_band_gap_eV": 1.4, "stable_charges": [0, -1], "transition_levels": [{"charges": "0/-1", "above_valence_band_eV": 0.01, "below_conduction_band_eV": 1.39, "kind": "shallow acceptor"}]}, "ground_state": {"method": "r²SCAN", "program": "our DFT code", "energy_above_hull_meV_per_atom": 0, "magnetic_order": "none"}, "notes_on_the_results": {"notes": ["Charges from +1 to −1 were calculated, in a supercell of 50 atoms whose images lie 10.9 Å apart. There, at one mean-value k-point, away from Γ, VASP relaxed eleven defect structures with PBEsol, and then, with r²SCAN, the best at each charge that the defect held. A relaxation stops, often at its first step in the second functional, once it is predicted to gain under 4 meV more in the first or 8 meV in the second, and that gain is counted. One that runs out of steps may have up to 50 meV left. The size correction (after Kumagai and Oba) uses a static permittivity of 22 to 24 by axis. Of three sites it is on the one that is lowest at a charge of −1, by 0.15 and 0.19 eV in PBEsol. Its other charges were started only there, and on another site its levels may differ.", "VASP then ran HSE06 on two of the defect's structures and on the perfect cell, with the atoms held. Those are the states that were stable in r²SCAN or might become so, and the hybrid hasn't tested any other charge. The valence-band top is the perfect cell's highest level, moved by r²SCAN's step from its k-point to the true top, and the gap of 1.4 eV is HSE06's by our DFT code.", "As the Fermi level rises through the gap, the defect's charge goes from 0 to −1. (0/−1) is shallow: no deeper state of its hole was found, and a hydrogen-like model with a calculated band mass of 0.47 free-electron masses binds it by roughly 0.012 eV. No positive state was found to be stable in the gap.", "Counting from the valence-band top, the study from r²SCAN's energies, in the same gap, has (0/−1) shallow, about 0.012 eV from the valence-band top by a hydrogen-like model.", "At a charge of −1, it has 6 Se at 2.72 Å, where Sc had 6 Se at 2.70 Å.", "In HSE06 some of the charge is in a band at a charge of 0, so that state is left out.", "These further numbers aren't settled. A state at a charge of 0 isn't counted, since some of the charge is in a band. If it is counted, then by HSE06's own states, at 0 and −1, (0/−1) lies 0.02 eV inside the valence band. The energy of so spread a hole depends on the cell. At its one k-point, the perfect crystal's highest filled level lies 0.25 eV below the valence-band top, and the hole gains up to 0.11 eV by exchange with itself.", "Another form of this crystal is 2 meV per atom lower, so this one may be unstable to a distortion that this supercell can't hold.", "The remaining notes are on the crystal's structure and ground state.", "At its size, the gap in r²SCAN is typically 20 to 40% too narrow, by our tests, and can be under half the real one."], "on_the_method": {"known_error": "Only two deep acceptors' levels were checked, which were 0.06 and 0.13 eV deeper than measured."}}, "run_times": {"this_property": ["Our DFT code, r²SCAN single point (10 atoms, 36 k-points): 6 s on 4 vCPUs (AMD EPYC).", "Our DFT code, HSE06 single point (10 atoms, 4×4×4 k-mesh): 45 s on 16 vCPUs (AMD EPYC).", "Our DFT code, r²SCAN single point with band energies (10 atoms, 84 k-points, bands at 4 k-points): 13 s on 4 vCPUs (AMD EPYC).", "Our DFT code, r²SCAN DFPT Γ-point phonons, permittivity and Born charges with their ground state (10 atoms, 4×4×4 k-mesh, 6×6×6 k-mesh for the density and further k-points of its own for the field's response): 92 s on 16 vCPUs (AMD EPYC).", "pydefect, finite-size charge corrections, 11 runs: 2 to 3 s each on 4 vCPUs, summing to 29 s.", "Its runs, timed or not, include those on the perfect crystal, and the semilocal search for the defect's structures."]}}